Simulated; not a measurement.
{"formula": "ScPTe", "space_group": "Pnma", "property": "plasma frequency and Fermi velocity", "method": {"name": "r²SCAN", "program": "The DFT code and BoltzTraP2 26.3.1", "known_error": "In our tests on 28 metals, its plasma frequencies missed the measured ones by 13% in the median and were mostly too high, most of all in the magnets Fe and FeSn, at 1.7 and 2.6 times the measured."}, "notes": ["BoltzTraP2 interpolated the bands from 13702 irreducible k-points. The sums over the Fermi surface are at 300 K, without spin–orbit coupling. The plasma frequency is Drude's, unscreened. All electrons are taken to have one mean free path λ, which isn't calculated. Correlations that make electrons heavier are left out."], "caution": "Some of these results are doubtful; see the notes after them.", "values": {"plasma_frequency_eV": 0.48, "rms_fermi_velocity_1e5_m_per_s": 2.26, "resistivity_times_mean_free_path_1e-16_ohm_m2": 554, "lowest_plasma_frequency_eV": 0.44, "highest_plasma_frequency_eV": 0.52, "resistivity_times_mean_free_path_along_best_axis_1e-16_ohm_m2": 441, "resistivity_times_mean_free_path_along_worst_axis_1e-16_ohm_m2": 672}, "structure": {"cell": {"a": 7.11, "b": 3.803, "c": 9.414}, "sites": [["Sc", "4c", 0.2408, 0.25, 0.1568], ["P", "4c", 0.089, 0.25, 0.4622], ["Te", "4c", 0.0809, 0.25, 0.8522]], "relaxed_in": "r²SCAN", "starting_structure": "a calculated one from the Alexandria database"}, "ground_state": {"method": "r²SCAN", "program": "dft", "energy_above_hull_meV_per_atom": 97, "magnetic_order": "none"}, "notes_on_the_results": {"notes": ["The plasma frequency is 0.52 eV along a, 0.49 along c and 0.44 along b, with a root mean square of 0.48. On their own k-mesh, these sums have 0.037 states per eV and atom at the Fermi level.", "The resistivity times λ is 441 × 10⁻¹⁶ Ω m² along a, 603 along b and 672 along c, with a harmonic mean of 554.", "In this method it has few carriers, whose number rests on a slight overlap of the bands, so these figures are only rough.", "The remaining notes are on the crystal's structure and ground state.", "The ground state's bands, in r²SCAN, touch or overlap only slightly, and that functional can close a real gap."]}, "run_times": {"this_property": ["r²SCAN single point with band energies, 24 runs (12 atoms, 96 k-points): from 8 s (bands at 66 k-points) to 92 s (bands at 1,712 k-points) on 16 vCPUs, summing to 14 min.", "BoltzTraP2, band interpolation and Boltzmann transport, 5 runs (12 atoms, 4 bands): from 2 s (66 irreducible k-points) to 33 s (2,511 irreducible k-points) on 4 vCPUs (AMD EPYC), summing to 46 s.", "BoltzTraP2, band interpolation and Boltzmann transport, 2 runs (12 atoms, 4 bands): 2.3 min (6,750 irreducible k-points) and 13 min (13,702 irreducible k-points) on 32 vCPUs (Intel Xeon).", "Together these used 12 vCPU-hours."]}}